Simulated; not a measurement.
{"formula": "Tb3OsO7", "space_group": "Cmcm", "property": "band gap and magnetic moments under pressure", "method": {"name": "r²SCAN, from cells of slightly less and more volume with the shape and atoms relaxed, at 0 K", "program": "our DFT code", "known_error": "In our tests of r²SCAN on nine mostly stiff crystals without moments, the gap's dE/d ln V was on average 1.0 eV from the measured one and its dE/dP 7 meV per GPa, though a soft crystal's error per GPa can be many times that, and those tests say nothing of a magnet's slopes; none of those tests used our PAW files with 4f in the core."}, "notes": ["With 4f held in the core, the band edges are those of the other electrons, and the real crystal may have a 4f level between them.", "The slopes leave out spin–orbit coupling, which can change them.", "The remaining notes are on the crystal's structure and ground state.", "Tb is calculated as trivalent, with its 4f electrons held in the core, so their moment and levels are left out. Its PAW file is pslibrary's, regenerated with an added f projector that was set by agreement with VASP.", "Tb's filled 4f level can really lie above the anions' bands, and narrow the gap greatly.", "With spin–orbit coupling a gap in r²SCAN is usually too narrow, so it needn't be nearer the real one than the gap without.", "The ground state's values with spin–orbit coupling are our DFT code's without it, plus the changes that VASP finds in r²SCAN, since our DFT code can't add it with our PAW files that hold 4f electrons in the core.", "The magnetic orders were compared without spin–orbit coupling, which is strong on Os, and can change which is lowest.", "r²SCAN can choose the wrong magnetic order, or give one to a crystal that really has none."], "caution": "The crystal's structure or ground state is in some doubt; see the notes after the results.", "structure": {"cell": {"a": 10.518, "b": 7.318, "c": 7.378}, "sites": [["Tb", "4a", 0, 0, 0], ["Tb", "8g", 0.2268, 0.2943, 0.25], ["Os", "4b", 0, 0.5, 0], ["O", "4c", 0, 0.4207, 0.25], ["O", "8g", 0.1329, 0.023, 0.25], ["O", "16h", 0.1274, 0.308, 0.5358]], "relaxed_in": "r²SCAN", "starting_structure": "a calculated one from the Materials Project"}, "values": {"gap_slope_with_pressure_meV_per_GPa": -12.9, "gap_slope_with_log_volume_eV": 1.97, "least_direct_gap_slope_with_log_volume_eV": 1.78, "log_moment_slope_with_log_volume": -0.12, "hydrostatic_bulk_modulus_GPa": 153}, "ground_state": {"method": "r²SCAN", "program": "our DFT code", "energy_above_hull_meV_per_atom": 0, "band_gap_eV": 1.28, "band_gap_with_spin_orbit_eV": 0.98, "magnetic_order_without_4f_moments": "antiferromagnetic"}, "notes_on_the_results": {"notes": ["With 2% less and more volume (steps of 0.02 in ln V), and the shape and atoms relaxed, in the same magnetic order, the pressure changes by +3.16 and −2.95 GPa, which is a bulk modulus of 153 GPa. Each 1% of volume changes a by 0.20%, b by 0.52% and c by 0.29%.", "The r²SCAN gap changes by −37 meV when squeezed and by +42 meV when stretched, so dE/d ln V is 1.97 eV and dE/dP is −12.9 meV per GPa.", "The least direct gap changes by −33 meV when squeezed and by +38 meV when stretched, so its dE/d ln V is 1.78 eV and its dE/dP is −11.6 meV per GPa.", "The integral of the spin density's size, which is 0.25 μB per atom, changes by +0.17% when squeezed and by −0.31% when stretched, so d ln m/d ln V is −0.12.", "The remaining notes are on the crystal's structure and ground state.", "The ground state's band edges weren't searched for again with spin–orbit coupling, so its gap with that may be too wide.", "Without a U, the gap in r²SCAN of a compound with moments on an open d shell can be several times too narrow."]}, "run_times": {"this_property": ["Our DFT code, r²SCAN relaxation in a fixed cell, 7 runs (44 atoms, 75 k-points, spin-polarised): from 72 s (3 steps) to 2.3 min (4 steps) on 16 vCPUs (AMD EPYC), summing to 13 min.", "Our DFT code, r²SCAN single point with band energies, 3 runs (44 atoms, 75 k-points, bands at 39 k-points, spin-polarised): 60 to 70 s each on 16 vCPUs (AMD EPYC), summing to 3.2 min.", "Together these used 4.2 vCPU-hours."]}}